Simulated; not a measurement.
{"formula": "Ag3NiF7", "space_group": "C2/m", "property": "lattice thermal conductivity", "of": {"temperature_K": 300}, "method": {"name": "harmonic phonons by finite displacements in r²SCAN+U", "program": "Our DFT code for the forces and phonopy 4.13 for the interpolation, with our own scripts for the force constants and sums", "known_error": "In our tests of r²SCAN, 11 of 136 crystals with a measured structure had an imaginary mode, and in 7 crystals whose lowest mode was at 20i to 73i cm⁻¹, VASP's lay within 9 cm⁻¹ of it."}, "notes": ["The electrons are smeared by 0.15 eV, which weakens any anomaly that comes from the Fermi surface.", "The modes are counted in a larger cell than the crystal's primitive one, and each wave holds several of the crystal's own. So Γ, the zone's boundary and a wave that doubles the cell are here the larger cell's, and no frequency counts as the crystal's value at one of those.", "r²SCAN can invent an imaginary mode in a magnetic metal: in our test it gave a stable ferromagnet (hcp Co) a large one, in two programs.", "The k-points can move a metal's low modes far: in our tests a denser mesh raised one by half in one metal, and made a large imaginary one real in another.", "Wavevectors q are in the reciprocal axes of the conventional cell.", "The remaining notes are on the crystal's structure and ground state.", "r²SCAN+U can choose the wrong magnetic order, or give one to a crystal that really has none."], "caution": "Some of these results are doubtful; see the notes after them.", "structure": {"cell": {"a": 7.875, "b": 6.911, "c": 6.232, "beta": 119.62}, "sites": [["Ag", "2a", 0, 0, 0], ["Ag", "4h", 0, 0.3045, 0.5], ["Ni", "2b", 0, 0.5, 0], ["F", "2c", 0, 0, 0.5], ["F", "4i", 0.2868, 0, 0.0803], ["F", "8j", 0.1112, 0.2891, 0.2467]], "relaxed_in": "r²SCAN+U (U = 2.4 eV on Ni)", "starting_structure": "a calculated one from the Alexandria database"}, "values": {"conductivity_W_per_m_K": null}, "ground_state": {"method": "r²SCAN+U", "program": "our DFT code", "energy_above_hull_meV_per_atom": 55, "magnetic_order": "antiferromagnetic"}, "notes_on_the_results": {"notes": ["No conductivity was calculated, since the Boltzmann equation needs every phonon to be real.", "The imaginary modes weren't calculated again with more k-points, although too few can make one where the bands are steep.", "There are imaginary modes at 5 of the 8 wavevectors that were calculated. The lowest calculated mode is 93i cm⁻¹ at q = (0, 0, 1/2). It has 96% of its kinetic energy on F. F moves furthest. So the crystal, as calculated, would distort at 0 K, unless zero-point motion prevents it. Heat can make such a structure stable, which harmonic phonons can't show.", "The remaining notes are on the crystal's structure and ground state.", "The crystal has moments on Ag, which has no U, and in our tests on such compounds so narrow a gap in r²SCAN+U was typically a seventh of HSE06's."]}, "run_times": {"this_property": ["Our DFT code, r²SCAN+U single point, 161 runs (spin-polarised): from 88 s (44 atoms, 96 k-points) to 6.2 min (88 atoms, 48 k-points) on 16 vCPUs, summing to 11 h.", "phonopy, phonon spectrum and thermal properties from given force constants (22 atoms): 3 s on 4 vCPUs (AMD EPYC).", "phonopy, phonon density of states from given force constants (22 atoms): 2 s on 4 vCPUs (AMD EPYC).", "Together these used 178 vCPU-hours."]}}